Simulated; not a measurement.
{"material": "amorphous Hf₀.₈Zr₀.₂O₂ on GaN", "family": "amorphous insulators on GaN and silicon carbide", "design": {"channel": "GaN", "host": "Hf", "guest": "Zr", "share": 0.2, "nitrogen": 0}, "what": "one periodic stack of amorphous Hf₀.₈Zr₀.₂O₂ and GaN(0001), with two interfaces", "formula": "Ga120Hf28Zr7H18N120O79", "method": "Quenched from the melt with the learned potential PET-MAD, and partly relaxed in r²SCAN with the channel's inner planes held. The barriers use this stack's line-up, HSE06 edges for the channel, and dielectric-dependent PBE0 edges for the vibrating glass. The channel is two mirrored halves, whose backs are capped with hydrogen and face each other across a gap.", "check_against_measurements": {"summary": "Barriers for holes were compared with 18 photoemission values from three groups, mostly of simple oxides on GaN. A change of insulator within one group's values was 0.63 eV off, against 1.03 eV for predicting no change, but among the metal oxides alone it was hardly better than predicting no change. Barriers for electrons failed the same check (1.6 eV off, no better than no change), and oxynitrides, the interface's own dipole and the other properties are unchecked.", "properties": {"barrier for holes": {"bar": "missed, with an error in a change of 0.63 eV, where 0.5 was allowed and predicting no change gives 1.03", "least_change_taken_as_resolved": "0.65 eV"}}, "failed": {"barrier for electrons": "an error in a change of 1.63 eV, against a bar of 0.50 and 1.60 for predicting no change"}}, "caveats": ["The hybrid's gaps of these glasses can miss those of real films by about 2 eV either way. Silica's is 9.9 eV against a measured 8.9 (Afanas'ev and Stesmans, 2000), and MgO's barriers on GaN are 2.3 eV for holes and 0.1 for electrons, against a measured 1.2 and 2.8 (Supardan and colleagues, 2019)."], "caution": "Some of these results are doubtful; see the notes after them.", "against_photoemission": "This very pair wasn't compared. In the check's HfO₂ on GaN, the barrier for holes is 0.31 eV above the median of 2 series of measurements (whose values span 1.3 eV). This design may miss by another amount.", "quench_ps": 13.8, "barriers_ev": {"electrons": 1.631, "holes": 1.279}, "r2scan_gap_at_one_k_point_ev": 2.373, "largest_force_left_ev_angstrom": 0.061, "structure_from_learned_potential": {"lattice_angstrom": [[9.567, 5.524, 0.0], [-9.567, 5.524, 0.0], [0.0, 0.0, 44.373]], "sites_fractional": [["Ga", 0.0051, 0.5028, 0.6321], ["Ga", 0.1644, 0.8348, 0.6327], ["Ga", 0.9933, 0.0002, 0.6343], ["Ga", 0.166, 0.3346, 0.6335], ["Ga", 0.3324, 0.6682, 0.6294], ["Ga", 0.3316, 0.1692, 0.632], ["Ga", 0.4967, 0.4993, 0.6319], ["Ga", 0.6639, 0.8343, 0.6293], ["Ga", 0.4975, 0.0032, 0.6298], ["Ga", 0.6679, 0.3365, 0.6323], ["Ga", 0.8304, 0.6714, 0.6341], ["Ga", 0.8313, 0.1692, 0.6325], ["N", 0.166, 0.6701, 0.6174], ["N", 0.3297, 0.0022, 0.6173], ["N", 0.1625, 0.1667, 0.6192], ["N", 0.3309, 0.4994, 0.6175], ["N", 0.4974, 0.8359, 0.6163], ["N", 0.4997, 0.333, 0.6177], ["N", 0.664, 0.6658, 0.6173], ["N", 0.8306, 0.0034, 0.6173], ["N", 0.6646, 0.1697, 0.6174], ["N", 0.837, 0.5061, 0.6192], ["N", 0.9971, 0.8349, 0.619], ["N", 0.0016, 0.3348, 0.6179], ["Ga", 0.1661, 0.6672, 0.5735], ["Ga", 0.3324, 0.0002, 0.5736], ["Ga", 0.1656, 0.1665, 0.5745], ["Ga", 0.3329, 0.4991, 0.5736], ["Ga", 0.4998, 0.8338, 0.5728], ["Ga", 0.5001, 0.3328, 0.5738], ["Ga", 0.6666, 0.666, 0.5736], ["Ga", 0.8338, 0.0012, 0.5737], ["Ga", 0.6669, 0.1674, 0.5736], ["Ga", 0.8342, 0.5014, 0.5745], ["Ga", 0.9993, 0.8335, 0.5746], ["Ga", 0.0006, 0.3335, 0.574], ["N", 0.0, 0.5, 0.5594], ["N", 0.1667, 0.8333, 0.5594], ["N", 0.0, 0.0, 0.5594], ["N", 0.1667, 0.3333, 0.5594], ["N", 0.3333, 0.6667, 0.5594], ["N", 0.3333, 0.1667, 0.5594], ["N", 0.5, 0.5, 0.5594], ["N", 0.6667, 0.8333, 0.5594], ["N", 0.5, 0.0, 0.5594], ["N", 0.6667, 0.3333, 0.5594], ["N", 0.8333, 0.6667, 0.5594], ["N", 0.8333, 0.1667, 0.5594], ["Ga", 0.0, 0.5, 0.5152], ["Ga", 0.1667, 0.8333, 0.5152], ["Ga", 0.0, 0.0, 0.5152], ["Ga", 0.1667, 0.3333, 0.5152], ["Ga", 0.3333, 0.6667, 0.5152], ["Ga", 0.3333, 0.1667, 0.5152], ["Ga", 0.5, 0.5, 0.5152], ["Ga", 0.6667, 0.8333, 0.5152], ["Ga", 0.5, 0.0, 0.5152], ["Ga", 0.6667, 0.3333, 0.5152], ["Ga", 0.8333, 0.6667, 0.5152], ["Ga", 0.8333, 0.1667, 0.5152], ["N", 0.1667, 0.6667, 0.5008], ["N", 0.3333, 1.0, 0.5008], ["N", 0.1667, 0.1667, 0.5008], ["N", 0.3333, 0.5, 0.5008], ["N", 0.5, 0.8333, 0.5008], ["N", 0.5, 0.3333, 0.5008], ["N", 0.6667, 0.6667, 0.5008], ["N", 0.8333, 1.0, 0.5008], ["N", 0.6667, 0.1667, 0.5008], ["N", 0.8333, 0.5, 0.5008], ["N", 0.0, 0.8333, 0.5008], ["N", 1.0, 0.3333, 0.5008], ["Ga", 0.1667, 0.6667, 0.4567], ["Ga", 0.3333, 1.0, 0.4567], ["Ga", 0.1667, 0.1667, 0.4567], ["Ga", 0.3333, 0.5, 0.4567], ["Ga", 0.5, 0.8333, 0.4567], ["Ga", 0.5, 0.3333, 0.4567], ["Ga", 0.6667, 0.6667, 0.4567], ["Ga", 0.8333, 1.0, 0.4567], ["Ga", 0.6667, 0.1667, 0.4567], ["Ga", 0.8333, 0.5, 0.4567], ["Ga", 0.0, 0.8333, 0.4567], ["Ga", 1.0, 0.3333, 0.4567], ["N", 0.0, 0.5, 0.4423], ["N", 0.1667, 0.8333, 0.4423], ["N", 0.0, 0.0, 0.4423], ["N", 0.1667, 0.3333, 0.4423], ["N", 0.3333, 0.6667, 0.4423], ["N", 0.3333, 0.1667, 0.4423], ["N", 0.5, 0.5, 0.4423], ["N", 0.6667, 0.8333, 0.4423], ["N", 0.5, 0.0, 0.4423], ["N", 0.6667, 0.3333, 0.4423], ["N", 0.8333, 0.6667, 0.4423], ["N", 0.8333, 0.1667, 0.4423], ["Ga", 0.0, 0.5, 0.3982], ["Ga", 0.1667, 0.8333, 0.3982], ["Ga", 0.0, 0.0, 0.3982], ["Ga", 0.1667, 0.3333, 0.3982], ["Ga", 0.3333, 0.6667, 0.3982], ["Ga", 0.3333, 0.1667, 0.3982], ["Ga", 0.5, 0.5, 0.3982], ["Ga", 0.6667, 0.8333, 0.3982], ["Ga", 0.5, 0.0, 0.3982], ["Ga", 0.6667, 0.3333, 0.3982], ["Ga", 0.8333, 0.6667, 0.3982], ["Ga", 0.8333, 0.1667, 0.3982], ["N", 0.1667, 0.6667, 0.3838], ["N", 0.3333, 1.0, 0.3838], ["N", 0.1667, 0.1667, 0.3838], ["N", 0.3333, 0.5, 0.3838], ["N", 0.5, 0.8333, 0.3838], ["N", 0.5, 0.3333, 0.3838], ["N", 0.6667, 0.6667, 0.3838], ["N", 0.8333, 1.0, 0.3838], ["N", 0.6667, 0.1667, 0.3838], ["N", 0.8333, 0.5, 0.3838], ["N", 0.0, 0.8333, 0.3838], ["N", 1.0, 0.3333, 0.3838], ["H", 0.3333, 1.0, 0.3608], ["H", 0.1667, 0.1667, 0.3608], ["H", 0.3333, 0.5, 0.3608], ["H", 0.5, 0.8333, 0.3608], ["H", 0.6667, 0.6667, 0.3608], ["H", 0.6667, 0.1667, 0.3608], ["H", 0.8333, 0.5, 0.3608], ["H", 0.0, 0.8333, 0.3608], ["H", 1.0, 0.3333, 0.3608], ["Ga", 0.0015, 0.4977, 0.9993], ["Ga", 0.1667, 0.8323, 0.9997], ["Ga", 0.0015, 0.0002, 0.9998], ["Ga", 0.168, 0.333, 0.0004], ["Ga", 0.332, 0.6636, 0.0006], ["Ga", 0.3325, 0.1628, 0.0027], ["Ga", 0.498, 0.4976, 0.0019], ["Ga", 0.666, 0.83, 0.0003], ["Ga", 0.498, 0.9933, 0.0006], ["Ga", 0.6664, 0.3288, 0.001], ["Ga", 0.837, 0.6659, 0.0023], ["Ga", 0.8318, 0.1646, 0.9968], ["N", 0.1661, 0.6645, 0.0145], ["N", 0.3332, 0.9957, 0.0152], ["N", 0.1663, 0.1665, 0.015], ["N", 0.3319, 0.498, 0.0153], ["N", 0.4996, 0.8289, 0.0149], ["N", 0.5003, 0.3302, 0.0153], ["N", 0.6683, 0.6657, 0.015], ["N", 0.833, 0.9997, 0.0133], ["N", 0.6653, 0.1615, 0.0139], ["N", 0.8345, 0.4958, 0.0149], ["N", 0.0012, 0.8351, 0.0149], ["N", 0.9989, 0.3297, 0.0133], ["Ga", 0.1664, 0.6663, 0.0583], ["Ga", 0.3333, 0.9988, 0.0588], ["Ga", 0.1662, 0.1667, 0.0587], ["Ga", 0.3329, 0.4997, 0.0589], ["Ga", 0.5, 0.8327, 0.0586], ["Ga", 0.5005, 0.333, 0.059], ["Ga", 0.6671, 0.6671, 0.0588], ["Ga", 0.8335, 0.0006, 0.0577], ["Ga", 0.6669, 0.1658, 0.0581], ["Ga", 0.8339, 0.4992, 0.0587], ["Ga", 0.0008, 0.8343, 0.0587], ["Ga", 0.9994, 0.3326, 0.0577], ["N", 0.0, 0.5, 0.073], ["N", 0.1667, 0.8333, 0.073], ["N", 0.0, 0.0, 0.073], ["N", 0.1667, 0.3333, 0.073], ["N", 0.3333, 0.6667, 0.073], ["N", 0.3333, 0.1667, 0.073], ["N", 0.5, 0.5, 0.073], ["N", 0.6667, 0.8333, 0.073], ["N", 0.5, 0.0, 0.073], ["N", 0.6667, 0.3333, 0.073], ["N", 0.8333, 0.6667, 0.073], ["N", 0.8333, 0.1667, 0.073], ["Ga", 0.0, 0.5, 0.1171], ["Ga", 0.1667, 0.8333, 0.1171], ["Ga", 0.0, 0.0, 0.1171], ["Ga", 0.1667, 0.3333, 0.1171], ["Ga", 0.3333, 0.6667, 0.1171], ["Ga", 0.3333, 0.1667, 0.1171], ["Ga", 0.5, 0.5, 0.1171], ["Ga", 0.6667, 0.8333, 0.1171], ["Ga", 0.5, 0.0, 0.1171], ["Ga", 0.6667, 0.3333, 0.1171], ["Ga", 0.8333, 0.6667, 0.1171], ["Ga", 0.8333, 0.1667, 0.1171], ["N", 0.1667, 0.6667, 0.1315], ["N", 0.3333, 1.0, 0.1315], ["N", 0.1667, 0.1667, 0.1315], ["N", 0.3333, 0.5, 0.1315], ["N", 0.5, 0.8333, 0.1315], ["N", 0.5, 0.3333, 0.1315], ["N", 0.6667, 0.6667, 0.1315], ["N", 0.8333, 1.0, 0.1315], ["N", 0.6667, 0.1667, 0.1315], ["N", 0.8333, 0.5, 0.1315], ["N", 0.0, 0.8333, 0.1315], ["N", 1.0, 0.3333, 0.1315], ["Ga", 0.1667, 0.6667, 0.1756], ["Ga", 0.3333, 1.0, 0.1756], ["Ga", 0.1667, 0.1667, 0.1756], ["Ga", 0.3333, 0.5, 0.1756], ["Ga", 0.5, 0.8333, 0.1756], ["Ga", 0.5, 0.3333, 0.1756], ["Ga", 0.6667, 0.6667, 0.1756], ["Ga", 0.8333, 1.0, 0.1756], ["Ga", 0.6667, 0.1667, 0.1756], ["Ga", 0.8333, 0.5, 0.1756], ["Ga", 0.0, 0.8333, 0.1756], ["Ga", 1.0, 0.3333, 0.1756], ["N", 0.0, 0.5, 0.19], ["N", 0.1667, 0.8333, 0.19], ["N", 0.0, 0.0, 0.19], ["N", 0.1667, 0.3333, 0.19], ["N", 0.3333, 0.6667, 0.19], ["N", 0.3333, 0.1667, 0.19], ["N", 0.5, 0.5, 0.19], ["N", 0.6667, 0.8333, 0.19], ["N", 0.5, 0.0, 0.19], ["N", 0.6667, 0.3333, 0.19], ["N", 0.8333, 0.6667, 0.19], ["N", 0.8333, 0.1667, 0.19], ["Ga", 0.0, 0.5, 0.2341], ["Ga", 0.1667, 0.8333, 0.2341], ["Ga", 0.0, 0.0, 0.2341], ["Ga", 0.1667, 0.3333, 0.2341], ["Ga", 0.3333, 0.6667, 0.2341], ["Ga", 0.3333, 0.1667, 0.2341], ["Ga", 0.5, 0.5, 0.2341], ["Ga", 0.6667, 0.8333, 0.2341], ["Ga", 0.5, 0.0, 0.2341], ["Ga", 0.6667, 0.3333, 0.2341], ["Ga", 0.8333, 0.6667, 0.2341], ["Ga", 0.8333, 0.1667, 0.2341], ["N", 0.1667, 0.6667, 0.2485], ["N", 0.3333, 1.0, 0.2485], ["N", 0.1667, 0.1667, 0.2485], ["N", 0.3333, 0.5, 0.2485], ["N", 0.5, 0.8333, 0.2485], ["N", 0.5, 0.3333, 0.2485], ["N", 0.6667, 0.6667, 0.2485], ["N", 0.8333, 1.0, 0.2485], ["N", 0.6667, 0.1667, 0.2485], ["N", 0.8333, 0.5, 0.2485], ["N", 0.0, 0.8333, 0.2485], ["N", 1.0, 0.3333, 0.2485], ["H", 0.3333, 1.0, 0.2715], ["H", 0.1667, 0.1667, 0.2715], ["H", 0.3333, 0.5, 0.2715], ["H", 0.5, 0.8333, 0.2715], ["H", 0.6667, 0.6667, 0.2715], ["H", 0.6667, 0.1667, 0.2715], ["H", 0.8333, 0.5, 0.2715], ["H", 0.0, 0.8333, 0.2715], ["H", 1.0, 0.3333, 0.2715], ["O", 0.0853, 0.2075, 0.7333], ["O", 0.2442, 0.9864, 0.9051], ["Hf", 0.6974, 0.9485, 0.8137], ["O", 0.0124, 0.7289, 0.8896], ["O", 0.4796, 0.3338, 0.7258], ["Hf", 0.0161, 0.6626, 0.9338], ["O", 0.1878, 0.3401, 0.9576], ["Hf", 0.2971, 0.7824, 0.7633], ["O", 0.8781, 0.7789, 0.841], ["O", 0.1795, 0.6586, 0.9103], ["O", 0.6312, 0.6474, 0.727], ["O", 0.2327, 0.065, 0.7294], ["O", 0.1497, 0.3528, 0.7915], ["O", 0.0352, 0.4994, 0.6742], ["Hf", 0.4944, 0.8391, 0.6946], ["O", 0.0116, 0.498, 0.957], ["O", 0.6619, 0.9102, 0.7238], ["O", 0.4891, 0.4712, 0.6725], ["O", 0.9524, 0.9828, 0.6743], ["O", 0.1554, 0.1827, 0.8484], ["Hf", 0.4504, 0.5014, 0.8739], ["O", 0.8076, 0.4906, 0.845], ["Hf", 0.2096, 0.5031, 0.9263], ["O", 0.0348, 0.3935, 0.8437], ["O", 0.4175, 0.6283, 0.9053], ["O", 0.9264, 0.8824, 0.7352], ["Hf", 0.4922, 0.8099, 0.931], ["O", 0.4018, 0.2122, 0.7976], ["Hf", 0.4596, 0.0638, 0.8066], ["Hf", 0.743, 0.6537, 0.8087], ["O", 0.1463, 0.818, 0.9591], ["Zr", 0.6637, 0.5002, 0.9403], ["O", 0.8116, 0.2191, 0.8775], ["O", 0.3655, 0.2366, 0.9098], ["O", 0.1259, 0.6291, 0.7861], ["Hf", 0.0851, 0.9147, 0.759], ["O", 0.4363, 0.9516, 0.7283], ["Zr", 0.2592, 0.2563, 0.7098], ["O", 0.2808, 0.9305, 0.7861], ["O", 0.5717, 0.8862, 0.8479], ["O", 0.0081, 0.0215, 0.9579], ["Hf", 0.0176, 0.9809, 0.8319], ["Hf", 0.0203, 0.2465, 0.8751], ["O", 0.9026, 0.3859, 0.7886], ["O", 0.8436, 0.6492, 0.9607], ["O", 0.4315, 0.0613, 0.8536], ["Hf", 0.8059, 0.8486, 0.7007], ["O", 0.3188, 0.4513, 0.7283], ["Hf", 0.8088, 0.299, 0.925], ["Hf", 0.8372, 0.3405, 0.8316], ["O", 0.3618, 0.6928, 0.7275], ["O", 0.8788, 0.0497, 0.84], ["Hf", 0.4667, 0.6054, 0.754], ["O", 0.1762, 0.8444, 0.6741], ["Hf", 0.802, 0.6264, 0.8764], ["Zr", 0.643, 0.5003, 0.6988], ["O", 0.339, 0.6564, 0.9589], ["Zr", 0.2943, 0.3168, 0.8119], ["O", 0.3118, 0.1383, 0.9614], ["Hf", 0.9389, 0.5666, 0.7636], ["Hf", 0.9871, 0.2706, 0.7603], ["Hf", 0.3138, 0.9954, 0.697], ["O", 0.6764, 0.9525, 0.9067], ["Hf", 0.4143, 0.0749, 0.9311], ["O", 0.5267, 0.9339, 0.7861], ["O", 0.5995, 0.1784, 0.9093], ["O", 0.3371, 0.6699, 0.6715], ["O", 0.6419, 0.8272, 0.6706], ["O", 0.509, 0.4951, 0.9613], ["O", 0.478, 0.9892, 0.672], ["O", 0.3207, 0.1584, 0.6745], ["O", 0.1633, 0.9474, 0.8506], ["O", 0.2284, 0.3644, 0.8962], ["Hf", 0.6048, 0.0449, 0.874], ["O", 0.0448, 0.4536, 0.7325], ["O", 0.4736, 0.9647, 0.9589], ["O", 0.3321, 0.4904, 0.8366], ["O", 0.3658, 0.6582, 0.7852], ["O", 0.8124, 0.0897, 0.7784], ["O", 0.6061, 0.4996, 0.8978], ["O", 0.8287, 0.4934, 0.9124], ["O", 0.4209, 0.3268, 0.8503], ["O", 0.6677, 0.3309, 0.9586], ["O", 0.6677, 0.1439, 0.8277], ["O", 0.7274, 0.4894, 0.7844], ["O", 0.4208, 0.9064, 0.9014], ["O", 0.1225, 0.7601, 0.7405], ["Hf", 0.2164, 0.8146, 0.8778], ["Hf", 0.3077, 0.1383, 0.8692], ["O", 0.4638, 0.4619, 0.7828], ["O", 0.2452, 0.714, 0.8448], ["O", 0.6267, 0.6052, 0.8475], ["O", 0.8, 0.483, 0.7276], ["O", 0.821, 0.1731, 0.9555], ["Hf", 0.5501, 0.3407, 0.7669], ["Hf", 0.2038, 0.5157, 0.7005], ["Hf", 0.1845, 0.185, 0.9337], ["O", 0.6959, 0.3693, 0.6739], ["O", 0.0105, 0.3598, 0.9104], ["O", 0.5853, 0.1819, 0.7703], ["O", 0.8031, 0.7648, 0.9091], ["O", 0.8095, 0.2247, 0.7325], ["O", 0.7969, 0.6795, 0.6763], ["Hf", 0.6503, 0.0544, 0.7497], ["O", 0.6767, 0.7758, 0.7925], ["O", 0.9371, 0.7332, 0.7841], ["O", 0.011, 0.0939, 0.9037], ["Zr", 0.856, 0.3596, 0.6976], ["Zr", 0.2046, 0.5575, 0.8182], ["Zr", 0.8327, 0.9346, 0.9274], ["O", 0.6616, 0.8344, 0.958], ["O", 0.8256, 0.2035, 0.6721], ["O", 0.1873, 0.3492, 0.6765], ["O", 0.0918, 0.0471, 0.792]]}, "structure_after_r2scan": {"lattice_angstrom": [[9.567, 5.524, 0.0], [-9.567, 5.524, 0.0], [0.0, 0.0, 44.373]], "sites_fractional": [["Ga", 0.0069, 0.5042, 0.6319], ["Ga", 0.165, 0.8361, 0.6324], ["Ga", 0.9953, 0.0018, 0.6338], ["Ga", 0.1675, 0.336, 0.6336], ["Ga", 0.3344, 0.6699, 0.6297], ["Ga", 0.332, 0.1676, 0.6331], ["Ga", 0.4975, 0.4989, 0.6321], ["Ga", 0.6654, 0.8349, 0.6291], ["Ga", 0.4961, 0.0031, 0.6303], ["Ga", 0.669, 0.3374, 0.6324], ["Ga", 0.8321, 0.6728, 0.6339], ["Ga", 0.8321, 0.1697, 0.6326], ["N", 0.1679, 0.6712, 0.6173], ["N", 0.3302, 0.0029, 0.6171], ["N", 0.165, 0.1685, 0.6193], ["N", 0.3327, 0.501, 0.6176], ["N", 0.4989, 0.8373, 0.6164], ["N", 0.4999, 0.3323, 0.6181], ["N", 0.6645, 0.6658, 0.6174], ["N", 0.8317, 0.0042, 0.6172], ["N", 0.6647, 0.1696, 0.6178], ["N", 0.8383, 0.5069, 0.6192], ["N", 0.9975, 0.8359, 0.6186], ["N", 0.0025, 0.3354, 0.6179], ["Ga", 0.1664, 0.6674, 0.5735], ["Ga", 0.3326, 0.0006, 0.5736], ["Ga", 0.1662, 0.1668, 0.5747], ["Ga", 0.3331, 0.4994, 0.5738], ["Ga", 0.4999, 0.8341, 0.5729], ["Ga", 0.4998, 0.3325, 0.5741], ["Ga", 0.6666, 0.6659, 0.5737], ["Ga", 0.834, 0.0014, 0.5737], ["Ga", 0.6667, 0.1673, 0.5739], ["Ga", 0.8343, 0.5016, 0.5745], ["Ga", 0.9993, 0.8336, 0.5745], ["Ga", 0.0008, 0.3334, 0.5741], ["N", 0.0, 0.5, 0.5594], ["N", 0.1667, 0.8333, 0.5594], ["N", 0.0, 0.0, 0.5594], ["N", 0.1667, 0.3333, 0.5594], ["N", 0.3333, 0.6667, 0.5594], ["N", 0.3333, 0.1667, 0.5594], ["N", 0.5, 0.5, 0.5594], ["N", 0.6667, 0.8333, 0.5594], ["N", 0.5, 0.0, 0.5594], ["N", 0.6667, 0.3333, 0.5594], ["N", 0.8333, 0.6667, 0.5594], ["N", 0.8333, 0.1667, 0.5594], ["Ga", 0.0, 0.5, 0.5152], ["Ga", 0.1667, 0.8333, 0.5152], ["Ga", 0.0, 0.0, 0.5152], ["Ga", 0.1667, 0.3333, 0.5152], ["Ga", 0.3333, 0.6667, 0.5152], ["Ga", 0.3333, 0.1667, 0.5152], ["Ga", 0.5, 0.5, 0.5152], ["Ga", 0.6667, 0.8333, 0.5152], ["Ga", 0.5, 0.0, 0.5152], ["Ga", 0.6667, 0.3333, 0.5152], ["Ga", 0.8333, 0.6667, 0.5152], ["Ga", 0.8333, 0.1667, 0.5152], ["N", 0.1667, 0.6667, 0.5008], ["N", 0.3333, 1.0, 0.5008], ["N", 0.1667, 0.1667, 0.5008], ["N", 0.3333, 0.5, 0.5008], ["N", 0.5, 0.8333, 0.5008], ["N", 0.5, 0.3333, 0.5008], ["N", 0.6667, 0.6667, 0.5008], ["N", 0.8333, 1.0, 0.5008], ["N", 0.6667, 0.1667, 0.5008], ["N", 0.8333, 0.5, 0.5008], ["N", 0.0, 0.8333, 0.5008], ["N", 1.0, 0.3333, 0.5008], ["Ga", 0.1667, 0.6667, 0.4567], ["Ga", 0.3333, 1.0, 0.4567], ["Ga", 0.1667, 0.1667, 0.4567], ["Ga", 0.3333, 0.5, 0.4567], ["Ga", 0.5, 0.8333, 0.4567], ["Ga", 0.5, 0.3333, 0.4567], ["Ga", 0.6667, 0.6667, 0.4567], ["Ga", 0.8333, 1.0, 0.4567], ["Ga", 0.6667, 0.1667, 0.4567], ["Ga", 0.8333, 0.5, 0.4567], ["Ga", 0.0, 0.8333, 0.4567], ["Ga", 1.0, 0.3333, 0.4567], ["N", 0.0, 0.5, 0.4423], ["N", 0.1667, 0.8333, 0.4423], ["N", 0.0, 0.0, 0.4423], ["N", 0.1667, 0.3333, 0.4423], ["N", 0.3333, 0.6667, 0.4423], ["N", 0.3333, 0.1667, 0.4423], ["N", 0.5, 0.5, 0.4423], ["N", 0.6667, 0.8333, 0.4423], ["N", 0.5, 0.0, 0.4423], ["N", 0.6667, 0.3333, 0.4423], ["N", 0.8333, 0.6667, 0.4423], ["N", 0.8333, 0.1667, 0.4423], ["Ga", 0.0, 0.5, 0.3982], ["Ga", 0.1667, 0.8333, 0.3982], ["Ga", 0.0, 0.0, 0.3982], ["Ga", 0.1667, 0.3333, 0.3982], ["Ga", 0.3333, 0.6667, 0.3982], ["Ga", 0.3333, 0.1667, 0.3982], ["Ga", 0.5, 0.5, 0.3982], ["Ga", 0.6667, 0.8333, 0.3982], ["Ga", 0.5, 0.0, 0.3982], ["Ga", 0.6667, 0.3333, 0.3982], ["Ga", 0.8333, 0.6667, 0.3982], ["Ga", 0.8333, 0.1667, 0.3982], ["N", 0.1667, 0.6667, 0.3838], ["N", 0.3333, 1.0, 0.3838], ["N", 0.1667, 0.1667, 0.3838], ["N", 0.3333, 0.5, 0.3838], ["N", 0.5, 0.8333, 0.3838], ["N", 0.5, 0.3333, 0.3838], ["N", 0.6667, 0.6667, 0.3838], ["N", 0.8333, 1.0, 0.3838], ["N", 0.6667, 0.1667, 0.3838], ["N", 0.8333, 0.5, 0.3838], ["N", 0.0, 0.8333, 0.3838], ["N", 1.0, 0.3333, 0.3838], ["H", 0.3333, 1.0, 0.3608], ["H", 0.1667, 0.1667, 0.3608], ["H", 0.3333, 0.5, 0.3608], ["H", 0.5, 0.8333, 0.3608], ["H", 0.6667, 0.6667, 0.3608], ["H", 0.6667, 0.1667, 0.3608], ["H", 0.8333, 0.5, 0.3608], ["H", 0.0, 0.8333, 0.3608], ["H", 1.0, 0.3333, 0.3608], ["Ga", 0.9994, 0.4964, 0.9996], ["Ga", 0.1657, 0.8314, 0.0001], ["Ga", 0.0043, 0.0018, 0.9996], ["Ga", 0.1701, 0.3341, 1.0], ["Ga", 0.3343, 0.6648, 0.0005], ["Ga", 0.334, 0.1628, 0.003], ["Ga", 0.4994, 0.4984, 0.0017], ["Ga", 0.6684, 0.8314, 0.9999], ["Ga", 0.4994, 0.9943, 0.001], ["Ga", 0.6664, 0.328, 0.001], ["Ga", 0.8346, 0.6648, 0.0006], ["Ga", 0.8341, 0.1649, 0.9968], ["N", 0.1664, 0.6633, 0.0142], ["N", 0.3335, 0.9949, 0.0153], ["N", 0.1684, 0.1678, 0.015], ["N", 0.3334, 0.4989, 0.0152], ["N", 0.5018, 0.8299, 0.0148], ["N", 0.5013, 0.3308, 0.0154], ["N", 0.6687, 0.6665, 0.0147], ["N", 0.8354, 0.0004, 0.0132], ["N", 0.6677, 0.162, 0.014], ["N", 0.8335, 0.4965, 0.0147], ["N", 0.9993, 0.8336, 0.0145], ["N", 0.0007, 0.3301, 0.0132], ["Ga", 0.1665, 0.6661, 0.0582], ["Ga", 0.3332, 0.9987, 0.0589], ["Ga", 0.1663, 0.167, 0.0587], ["Ga", 0.333, 0.4998, 0.0588], ["Ga", 0.5003, 0.8327, 0.0586], ["Ga", 0.5006, 0.3333, 0.059], ["Ga", 0.6674, 0.6673, 0.0585], ["Ga", 0.8337, 0.0007, 0.0576], ["Ga", 0.6674, 0.166, 0.0582], ["Ga", 0.8336, 0.4997, 0.0585], ["Ga", 0.9998, 0.8337, 0.0584], ["Ga", 0.9997, 0.3326, 0.0577], ["N", 0.0, 0.5, 0.073], ["N", 0.1667, 0.8333, 0.073], ["N", 0.0, 0.0, 0.073], ["N", 0.1667, 0.3333, 0.073], ["N", 0.3333, 0.6667, 0.073], ["N", 0.3333, 0.1667, 0.073], ["N", 0.5, 0.5, 0.073], ["N", 0.6667, 0.8333, 0.073], ["N", 0.5, 0.0, 0.073], ["N", 0.6667, 0.3333, 0.073], ["N", 0.8333, 0.6667, 0.073], ["N", 0.8333, 0.1667, 0.073], ["Ga", 0.0, 0.5, 0.1171], ["Ga", 0.1667, 0.8333, 0.1171], ["Ga", 0.0, 0.0, 0.1171], ["Ga", 0.1667, 0.3333, 0.1171], ["Ga", 0.3333, 0.6667, 0.1171], ["Ga", 0.3333, 0.1667, 0.1171], ["Ga", 0.5, 0.5, 0.1171], ["Ga", 0.6667, 0.8333, 0.1171], ["Ga", 0.5, 0.0, 0.1171], ["Ga", 0.6667, 0.3333, 0.1171], ["Ga", 0.8333, 0.6667, 0.1171], ["Ga", 0.8333, 0.1667, 0.1171], ["N", 0.1667, 0.6667, 0.1315], ["N", 0.3333, 1.0, 0.1315], ["N", 0.1667, 0.1667, 0.1315], ["N", 0.3333, 0.5, 0.1315], ["N", 0.5, 0.8333, 0.1315], ["N", 0.5, 0.3333, 0.1315], ["N", 0.6667, 0.6667, 0.1315], ["N", 0.8333, 1.0, 0.1315], ["N", 0.6667, 0.1667, 0.1315], ["N", 0.8333, 0.5, 0.1315], ["N", 0.0, 0.8333, 0.1315], ["N", 1.0, 0.3333, 0.1315], ["Ga", 0.1667, 0.6667, 0.1756], ["Ga", 0.3333, 1.0, 0.1756], ["Ga", 0.1667, 0.1667, 0.1756], ["Ga", 0.3333, 0.5, 0.1756], ["Ga", 0.5, 0.8333, 0.1756], ["Ga", 0.5, 0.3333, 0.1756], ["Ga", 0.6667, 0.6667, 0.1756], ["Ga", 0.8333, 1.0, 0.1756], ["Ga", 0.6667, 0.1667, 0.1756], ["Ga", 0.8333, 0.5, 0.1756], ["Ga", 0.0, 0.8333, 0.1756], ["Ga", 1.0, 0.3333, 0.1756], ["N", 0.0, 0.5, 0.19], ["N", 0.1667, 0.8333, 0.19], ["N", 0.0, 0.0, 0.19], ["N", 0.1667, 0.3333, 0.19], ["N", 0.3333, 0.6667, 0.19], ["N", 0.3333, 0.1667, 0.19], ["N", 0.5, 0.5, 0.19], ["N", 0.6667, 0.8333, 0.19], ["N", 0.5, 0.0, 0.19], ["N", 0.6667, 0.3333, 0.19], ["N", 0.8333, 0.6667, 0.19], ["N", 0.8333, 0.1667, 0.19], ["Ga", 0.0, 0.5, 0.2341], ["Ga", 0.1667, 0.8333, 0.2341], ["Ga", 0.0, 0.0, 0.2341], ["Ga", 0.1667, 0.3333, 0.2341], ["Ga", 0.3333, 0.6667, 0.2341], ["Ga", 0.3333, 0.1667, 0.2341], ["Ga", 0.5, 0.5, 0.2341], ["Ga", 0.6667, 0.8333, 0.2341], ["Ga", 0.5, 0.0, 0.2341], ["Ga", 0.6667, 0.3333, 0.2341], ["Ga", 0.8333, 0.6667, 0.2341], ["Ga", 0.8333, 0.1667, 0.2341], ["N", 0.1667, 0.6667, 0.2485], ["N", 0.3333, 1.0, 0.2485], ["N", 0.1667, 0.1667, 0.2485], ["N", 0.3333, 0.5, 0.2485], ["N", 0.5, 0.8333, 0.2485], ["N", 0.5, 0.3333, 0.2485], ["N", 0.6667, 0.6667, 0.2485], ["N", 0.8333, 1.0, 0.2485], ["N", 0.6667, 0.1667, 0.2485], ["N", 0.8333, 0.5, 0.2485], ["N", 0.0, 0.8333, 0.2485], ["N", 1.0, 0.3333, 0.2485], ["H", 0.3333, 1.0, 0.2715], ["H", 0.1667, 0.1667, 0.2715], ["H", 0.3333, 0.5, 0.2715], ["H", 0.5, 0.8333, 0.2715], ["H", 0.6667, 0.6667, 0.2715], ["H", 0.6667, 0.1667, 0.2715], ["H", 0.8333, 0.5, 0.2715], ["H", 0.0, 0.8333, 0.2715], ["H", 1.0, 0.3333, 0.2715], ["O", 0.0949, 0.22, 0.732], ["O", 0.2593, 0.0073, 0.9058], ["Hf", 0.7158, 0.961, 0.8141], ["O", 0.0216, 0.7363, 0.8907], ["O", 0.4893, 0.3443, 0.7263], ["Hf", 0.0138, 0.6593, 0.934], ["O", 0.1968, 0.3451, 0.9574], ["Hf", 0.3254, 0.8069, 0.7631], ["O", 0.9051, 0.7856, 0.8391], ["O", 0.1867, 0.6651, 0.912], ["O", 0.6392, 0.6557, 0.7267], ["O", 0.2446, 0.0851, 0.7308], ["O", 0.1633, 0.3645, 0.7912], ["O", 0.0396, 0.5017, 0.6739], ["Hf", 0.5052, 0.8476, 0.6946], ["O", 0.9914, 0.4875, 0.9573], ["O", 0.6787, 0.9242, 0.7231], ["O", 0.4921, 0.4699, 0.6728], ["O", 0.9574, 0.9891, 0.6738], ["O", 0.174, 0.1975, 0.8484], ["Hf", 0.4708, 0.5328, 0.8716], ["O", 0.8193, 0.5017, 0.845], ["Hf", 0.2303, 0.514, 0.9257], ["O", 0.0518, 0.4053, 0.844], ["O", 0.4279, 0.6457, 0.9043], ["O", 0.9405, 0.8919, 0.7342], ["Hf", 0.504, 0.8234, 0.9314], ["O", 0.4141, 0.225, 0.7997], ["Hf", 0.4757, 0.078, 0.8073], ["Hf", 0.7657, 0.6665, 0.8075], ["O", 0.1379, 0.8113, 0.9599], ["Zr", 0.6511, 0.4801, 0.9388], ["O", 0.8307, 0.2313, 0.8776], ["O", 0.3993, 0.2561, 0.9116], ["O", 0.1421, 0.6461, 0.7807], ["Hf", 0.0968, 0.9248, 0.7587], ["O", 0.4612, 0.968, 0.7285], ["Zr", 0.2726, 0.2643, 0.7086], ["O", 0.2975, 0.9421, 0.7882], ["O", 0.584, 0.8966, 0.8478], ["O", 0.0206, 0.0312, 0.958], ["Hf", 0.0354, 0.992, 0.8336], ["Hf", 0.0423, 0.2613, 0.8751], ["O", 0.9203, 0.3959, 0.7912], ["O", 0.8292, 0.6389, 0.959], ["O", 0.458, 0.0904, 0.854], ["Hf", 0.814, 0.8566, 0.7006], ["O", 0.3264, 0.46, 0.7276], ["Hf", 0.8283, 0.3084, 0.9256], ["Hf", 0.8514, 0.3505, 0.8346], ["O", 0.3751, 0.7039, 0.7272], ["O", 0.8939, 0.0578, 0.8409], ["Hf", 0.4727, 0.6109, 0.7531], ["O", 0.1716, 0.8452, 0.6731], ["Hf", 0.8148, 0.6419, 0.8763], ["Zr", 0.6506, 0.5067, 0.6988], ["O", 0.3495, 0.663, 0.959], ["Zr", 0.3119, 0.3378, 0.813], ["O", 0.3202, 0.1408, 0.9618], ["Hf", 0.9376, 0.5527, 0.764], ["Hf", 0.0007, 0.2773, 0.7602], ["Hf", 0.3032, 0.9812, 0.7002], ["O", 0.685, 0.9642, 0.907], ["Hf", 0.4352, 0.0914, 0.9312], ["O", 0.5424, 0.9454, 0.7863], ["O", 0.6199, 0.1891, 0.9091], ["O", 0.3433, 0.6757, 0.6717], ["O", 0.6474, 0.8306, 0.6703], ["O", 0.5103, 0.4947, 0.9611], ["O", 0.4703, 0.9847, 0.6721], ["O", 0.3187, 0.1523, 0.6753], ["O", 0.1867, 0.9655, 0.852], ["O", 0.2494, 0.375, 0.8962], ["Hf", 0.6201, 0.0564, 0.874], ["O", 0.0508, 0.4633, 0.7327], ["O", 0.4817, 0.971, 0.9592], ["O", 0.3439, 0.5132, 0.8356], ["O", 0.3801, 0.6708, 0.7851], ["O", 0.8287, 0.0996, 0.7784], ["O", 0.6204, 0.5307, 0.8978], ["O", 0.829, 0.4939, 0.9115], ["O", 0.437, 0.3521, 0.8516], ["O", 0.6582, 0.3151, 0.9587], ["O", 0.6863, 0.1539, 0.8278], ["O", 0.736, 0.4915, 0.7848], ["O", 0.4308, 0.9196, 0.9012], ["O", 0.1835, 0.8222, 0.7345], ["Hf", 0.2243, 0.8236, 0.8792], ["Hf", 0.3312, 0.1592, 0.87], ["O", 0.4754, 0.4729, 0.7828], ["O", 0.2375, 0.7193, 0.8443], ["O", 0.6473, 0.6264, 0.846], ["O", 0.8056, 0.4869, 0.7272], ["O", 0.8324, 0.1731, 0.9551], ["Hf", 0.5561, 0.3469, 0.7674], ["Hf", 0.2109, 0.5229, 0.7005], ["Hf", 0.2012, 0.1921, 0.9338], ["O", 0.7009, 0.3736, 0.6739], ["O", 0.0299, 0.3741, 0.9104], ["O", 0.596, 0.1918, 0.7706], ["O", 0.8282, 0.8, 0.9045], ["O", 0.8213, 0.2376, 0.7334], ["O", 0.801, 0.6842, 0.6759], ["Hf", 0.6652, 0.0648, 0.7499], ["O", 0.7032, 0.7929, 0.7929], ["O", 0.9515, 0.7316, 0.7801], ["O", 0.0288, 0.1097, 0.9041], ["Zr", 0.8617, 0.3634, 0.697], ["Zr", 0.2079, 0.5698, 0.8157], ["Zr", 0.8464, 0.9531, 0.9274], ["O", 0.6709, 0.8421, 0.9577], ["O", 0.8272, 0.2042, 0.6724], ["O", 0.193, 0.3572, 0.6761], ["O", 0.0941, 0.0449, 0.7928]]}, "definitions": "The barrier for holes is the channel's valence edge less the insulator's, and that for electrons is the insulator's conduction edge less the channel's. By our own rule, the glass's valence edge passes over one filled level for every 20 anions, which in oxides usually puts it 0.2 to 0.7 eV under the highest, and with nitrogen can put it further. Its conduction edge passes over up to as many empty levels that are spread over fewer than ten atoms.", "notes_on_the_results": {"known_limit": "Against 12 measured cases on GaN and SiC, ten of this method's conduction edges were within about 0.8 eV, as often high as low. MgO's was about 3 eV too low, and that of an oxide of Al and Ti 1.5 eV too high. So a change in the barrier for electrons between insulators was no better than predicting none. "}, "run_times": ["r²SCAN and HSE06 on the channel's crystal (4 atoms): 11 s on 16 vCPUs (Intel Xeon).", "melt, quench and vibrations of the glass with PET-MAD, 6 runs (105 atoms): 1,433 to 2,146 s each on 4 vCPUs (AMD EPYC).", "r²SCAN relaxation of the glass in the DFT code, 6 runs (105 atoms): 159 to 619 s each on 16 vCPUs (AMD EPYC, Intel Xeon).", "levels of the glass in the DFT code, once with HSE06 and twice with dielectric-dependent PBE0, 6 runs (105 atoms): 418 to 557 s each on 16 vCPUs (AMD EPYC).", "melt and quench of the insulator on the channel with PET-MAD, 10 runs (282 atoms): 700 to 2,130 s each on 16 vCPUs (AMD EPYC, Intel Xeon).", "r²SCAN relaxation of the stack in the DFT code, 10 runs (372 atoms): 416 to 819 s each on 16 vCPUs (AMD EPYC, Intel Xeon)."]}